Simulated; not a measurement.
{"formula": "RbCaF3", "space_group": "Pm-3m", "property": "relaxed structure and ground state", "method": {"name": "r²SCAN+rVV10", "program": "dft", "in_general": "The crystal is relaxed with density functional theory in a plane-wave PAW code, using r²SCAN+rVV10, with spin. That is r²SCAN, a meta-GGA functional, with the nonlocal rVV10 term for dispersion forces. DFT starts from a learned potential's guess (PET-MAD or PET-OMat) where that lies near the starting structure, and from the starting structure too where the guess goes far. A few collinear magnetic orders are tried wherever a moment survives, and the relaxation keeps the starting symmetry unless such an order lowers it. All this is at 0 K, for perfectly ordered crystals, without zero-point energy, spin–orbit coupling or a Hubbard U."}, "structure": {"cell": {"a": 4.426}, "sites": [["Rb", "1a", 0, 0, 0], ["Ca", "1b", 0.5, 0.5, 0.5], ["F", "3c", 0, 0.5, 0.5]], "relaxed_in": "r²SCAN+rVV10", "starting_structure": "a measured one from the Crystallography Open Database", "before_relaxation": {"space_group": "Pm-3m", "cell": {"a": 4.445}, "sites": [["Rb", "1a", 0, 0, 0], ["Ca", "1b", 0.5, 0.5, 0.5], ["F", "3c", 0, 0.5, 0.5]]}}, "values": {"volume_Å3_per_atom": 17.34, "density_g_per_cm3": 3.5, "formation_energy_eV_per_atom": -3.76, "cohesive_energy_eV_per_atom": 4.9, "band_gap_eV": 7.43, "least_direct_gap_eV": 7.54, "magnetic_order": "none"}, "measured": ["Measured at an unlisted temperature: a = 4.445 Å (Journal of Physics C 14, 1713, 1981; COD 1530112). The relaxed volume is 1.3% smaller."], "notes_on_the_results": {"notes": ["Relaxed RbCaF₃: space group Pm-3m, 5 atoms in the primitive cell, 17.34 Å³ per atom, 3.50 g/cm³", "Neighbours: Rb has 12 F at 3.13 Å [RbF₁₂ cuboctahedron]. Ca has 6 F at 2.21 Å [CaF₆ octahedron]. F has 2 Ca at 2.21 Å (180° apart) and 4 Rb at 3.13 Å. The shortest Rb–Ca distance is 3.83 Å.", "Formation energy: −3.760 eV per atom, from bcc Rb (space group Im-3m), fcc Ca (space group Fm-3m) and F₂ molecules.", "Magnetism: no moments survive from a start with parallel spins.", "Band gap (r²SCAN+rVV10): 7.43 eV, indirect, from R to Γ. The least direct gap is 7.54 eV, at Γ."]}, "run_times": {"this_calculation": ["r²SCAN+rVV10 single point, 2 runs (5 atoms): 3 s (500 k-points) and 4 s (5×5×5 k-mesh, spin-polarised) on 4 vCPUs (Intel Xeon).", "r²SCAN+rVV10 relaxation (5 atoms, 5×5×5 k-mesh, 4 steps): 5 s on 4 vCPUs (Intel Xeon).", "r²SCAN+rVV10 single point with band energies, 2 runs (5 atoms, 5×5×5 k-mesh): 3 s (bands at 4 k-points) and 4 s (bands at 49 k-points) on 4 vCPUs (Intel Xeon).", "Together these used 76 vCPU-seconds."]}}